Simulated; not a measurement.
{"formula": "MoFeRuZn", "space_group": "F-43m", "property": "plasma frequency and Fermi velocity", "method": {"name": "r²SCAN", "program": "The DFT code and BoltzTraP2 26.3.1", "known_error": "In our tests on 28 metals, its plasma frequencies missed the measured ones by 13% in the median and were mostly too high, most of all in the magnets Fe and FeSn, at 1.7 and 2.6 times the measured."}, "notes": ["BoltzTraP2 interpolated the bands from 432 irreducible k-points. The sums over the Fermi surface are at 300 K, without spin–orbit coupling, averaged over magnetic domains. The plasma frequency is Drude's, unscreened. All electrons are taken to have one mean free path λ, which isn't calculated. Correlations that make electrons heavier are left out.", "These are the figures of the magnetic order that is given, and can change much with that order.", "The remaining notes are on the crystal's structure and ground state.", "r²SCAN puts the magnetic metals Cr, Fe and Co too low in energy beside many of their compounds, so one that has been made can seem unstable, most of all where that element is among its competing phases.", "r²SCAN can give a metal moments that are too large, or that the real one lacks, and can choose the wrong order."], "caution": "The crystal's structure or ground state is in some doubt; see the notes after the results.", "values": {"plasma_frequency_eV": 2.3, "rms_fermi_velocity_1e5_m_per_s": 1.91, "resistivity_times_mean_free_path_1e-16_ohm_m2": 20.3}, "structure": {"cell": {"a": 6.019}, "sites": [["Mo", "4a", 0, 0, 0], ["Fe", "4c", 0.25, 0.25, 0.25], ["Ru", "4d", 0.75, 0.75, 0.75], ["Zn", "4b", 0.5, 0.5, 0.5]], "relaxed_in": "r²SCAN", "starting_structure": "a calculated one from the Open Quantum Materials Database"}, "ground_state": {"method": "r²SCAN", "program": "dft", "energy_above_hull_meV_per_atom": 127, "magnetic_order": "antiferromagnetic"}, "notes_on_the_results": {"notes": ["On their own k-mesh, these sums have 0.76 states per eV and atom at the Fermi level.", "The remaining notes are on the crystal's structure and ground state.", "In its magnetic order, a distortion strains the crystal by up to 0.4%, which is averaged out in the structure that is given."]}, "run_times": {"this_property": ["r²SCAN single point with band energies, 5 runs (8 atoms, 768 k-points, spin-polarised): from 16 s (bands at 432 k-points) to 54 s (bands at 320 k-points) on 16 vCPUs, summing to 2.3 min.", "BoltzTraP2, band interpolation and Boltzmann transport, 3 runs (8 atoms, 16 bands): from 6 s (75 irreducible k-points) to 8 s (432 irreducible k-points) on 4 vCPUs (AMD EPYC), summing to 20 s.", "Together these used 39 vCPU-minutes."]}}